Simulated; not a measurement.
{"formula": "Rb2KAgO", "space_group": "P4/mmm", "property": "relaxed structure and formation energy", "method": {"name": "r²SCAN+rVV10", "program": "dft"}, "notes": ["A learned potential took the relaxation's first steps, and DFT finished it. No distortion of lower symmetry was looked for, except any that an order of spins or orbitals brings, so the crystal may be unstable against one.", "The hull is built from a list of measured and predicted phases of these elements, in the same method. Most of those were relaxed by a learned potential and then loosely by DFT, which in a few left the potential's cell as it was.", "In our tests the cohesive energies of 22 transition metals missed by 0.4 eV per atom on average, and a compound carries its elements' errors in proportion.", "The formation energy is relative to bcc Rb, bcc K, fcc Ag and O₂ molecules.", "Our list of phases has no other structure of this formula, so none was compared.", "r²SCAN+rVV10 puts Cu's and Ag's filled d levels too high, so such a compound's gap is typically 0.6 to 1.1 eV too narrow, and can close."], "caution": "Some of these results are doubtful; see the notes after them.", "structure": {"cell": {"a": 5.542, "c": 5.231}, "sites": [["Rb", "2e", 0, 0.5, 0.5], ["K", "1a", 0, 0, 0], ["Ag", "1c", 0.5, 0.5, 0], ["O", "1b", 0, 0, 0.5]], "relaxed_in": "r²SCAN+rVV10", "before_relaxation": {"source": "a calculated one from the Alexandria database", "space_group": "P4/mmm", "cell": {"a": 5.689, "c": 5.372}, "sites": [["Rb", "2e", 0, 0.5, 0.5], ["K", "1a", 0, 0, 0], ["Ag", "1c", 0.5, 0.5, 0], ["O", "1b", 0, 0, 0.5]]}}, "values": {"formation_energy_eV_per_atom": -0.595, "energy_above_hull_meV_per_atom": 112, "cohesive_energy_eV_per_atom": 2.32, "band_gap_eV": 0.34, "gap_is_direct": false, "least_direct_gap_eV": 0.41, "density_g_per_cm3": 3.45, "volume_Å3_per_atom": 32.13, "magnetic_order": "none", "dimensions_of_bonding": 3, "is_polar": false, "nearest_neighbours_Å": {"K–O": 2.62, "Rb–O": 2.77, "Rb–Ag": 3.81}, "neighbours": {"Rb": "2 O at 2.77 Å (180° apart), 4 K at 3.81 Å and 4 Ag at 3.81 Å", "K": "2 O at 2.62 Å (180° apart), 8 Rb at 3.81 Å and 4 Ag at 3.92 Å", "Ag": "8 Rb at 3.81 Å and 4 K at 3.92 Å [cuboctahedron]", "O": "2 K at 2.62 Å and 4 Rb at 2.77 Å [OK₂Rb₄ octahedron]"}, "shortest_distances_of_other_pairs_Å": {"Rb–Rb": 3.92}, "lowest_mixture_of_other_formulas": [{"formula": "Rb9O2", "space_group": "P2_1/m", "share_of_atoms": 0.44, "formation_energy_eV_per_atom": -0.624, "structure_is_from": "the Materials Project"}, {"formula": "K2O", "space_group": "Fm-3m", "share_of_atoms": 0.24, "formation_energy_eV_per_atom": -1.214, "structure_is_from": "the Materials Project"}, {"formula": "Ag", "share_of_atoms": 0.2}, {"formula": "RbKO", "space_group": "Pnma", "share_of_atoms": 0.12, "formation_energy_eV_per_atom": -1.174, "structure_is_by_analogy": true}], "energy_above_that_mixture_meV_per_atom": 112}, "notes_on_the_results": {"notes": ["With a gap as narrow as this crystal's, r²SCAN+rVV10 can put the wrong valley lowest, as it does in Ge.", "No moments survive from a start with parallel spins.", "The band gap is indirect, from Γ to X. The least direct gap lies at X."], "on_the_method": {"known_error": "On compounds with a large volume per atom in our tests, it missed measured formation enthalpies by 0.06 eV per atom and volumes by 1.7% on average. Its competing phases and elements may have used any of our builds. Put on one zero, their energies agreed within 0.13 meV per atom in nine of ten, but about one magnetic run in fifty ended in another state."}}, "run_times": {"relaxation_and_ground_state": ["The learned potential PET-MAD, first guess at the structure, which DFT may not use (5 atoms): 9 s on 4 vCPUs (AMD EPYC).", "r²SCAN+rVV10 single point, 3 runs (5 atoms): from 10 s (48 k-points, spin-polarised) to 12 s (256 k-points) on 4 vCPUs (Intel Xeon), summing to 33 s.", "r²SCAN+rVV10 relaxation (5 atoms, 108 k-points, 4 steps): 15 s on 4 vCPUs (Intel Xeon).", "r²SCAN+rVV10 single point with band energies, 2 runs (5 atoms, 128 k-points): 10 s (bands at 23 k-points) and 14 s (bands at 99 k-points) on 4 vCPUs (Intel Xeon).", "Together these used 5.4 vCPU-minutes."]}}